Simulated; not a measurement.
{"property": "how strain changes a hop's barrier", "host": "zinc-blende GaAs", "formula": "GaAs", "defect": "an interstitial O", "symbol": "O_i", "method": "Plane-wave PAW DFT, in a supercell of 256 sites with one k-point away from Γ, Gaussian smearing of 0.01 eV and no symmetry, at 0 K and without vibrations, dispersion or spin–orbit coupling. The starts are the lowest form and the highest saddle of the lowest path for long-range travel that a search with elastic bands had found in r²SCAN, without strain and with an older build. r²SCAN relaxed the atoms to 0.005 eV/Å without strain, and to 0.01 at each strain of the series. The saddle, to twice those forces, came from a minimum-mode search that tested its curvature and order once but not its ends, and was mostly followed by relaxations across that mode and our own Newton steps along it. HSE06 and PBEsol each moved the atoms again, without strain. Each method has its own lattice and elastic constants, and its cutoff's middle is 570 eV in r²SCAN, 510 eV in HSE06 and 510 eV in PBEsol. Each relaxed cell was searched for lower electronic states. A strained one starts from the unstrained structure and magnetic order, so another form may come lower under strain. Dipoles come from the stress less the perfect supercell's, averaged over the defect's own symmetry.", "known_error": "This kind missed its check against measurements. The main methods missed five measured migration volumes, all small, by 93% of their mean size on average. Only one was in a host with a gap, germanium, where r²SCAN has the right sign but over twice the size. No saddle's anisotropy was checked. A migration volume can depend on the supercell's size, mostly in oxides and Ge. In r²SCAN a larger supercell changed 13 of 77 migration volumes by over 10% and 0.5 Å³, with a median of 19% among those. Ten of them were among the 32 in oxides, and two among the five in Ge.", "definitions": "Strain and stress are positive in tension. The conventional cell's a lies along x and its b in the plane of x and y, and tensors are listed as xx, yy, zz, yz, xz and xy. The elastic dipole is minus the formation energy's slope in the strain, with the atoms' chemical potentials fixed. The relaxation volume is that energy's slope in the pressure, where 1 Å³ is 6.24 meV/GPa. It's the crystal's change of volume at a fixed number of sites. An atom's listed neighbours are only its nearest, and may leave out bonds that are over about a tenth longer. The barrier is the saddle's energy over the lowest form's, which needn't lie beside it, and leaves out the defect's formation. The migration dipole is the saddle's less the mean over the lowest form's orientations, and a positive migration volume means that pressure raises the barrier. Under biaxial strain the crystal is a film on the named plane with a free face, and under uniaxial stress a bar along the named direction with free sides, both by linear elasticity. Slopes are for the printed orientation under each equivalent plane or direction. The series takes at each sign the one that lowers the energy most, as if the defect could turn, and does so for the form and the saddle separately, so it gives the easiest copy of this hop, which needn't be enough for long-range travel. The barrier's slopes hold only while a strain splits the lowest form's orientations by less than kT.", "notes": ["This charge needn't be the stable one at a given Fermi level.", "At a biaxial strain of +1% in r²SCAN, the lowest form may have changed its form, as an atom moved 0.44 Å.", "At a biaxial strain of +2% in r²SCAN, the lowest form may have changed its form, as an atom moved 0.54 Å."], "host_crystal": {"space_group": "F-43m", "a_b_c_Å": {"r²SCAN": [5.668, 5.668, 5.668], "HSE06": [5.683, 5.683, 5.683], "PBEsol": [5.659, 5.659, 5.659]}, "volume_per_atom_Å3": {"r²SCAN": 22.76, "HSE06": 22.95, "PBEsol": 22.65}, "bulk_modulus_GPa": {"r²SCAN": 72, "HSE06": 72, "PBEsol": 69}, "elastic_constants_in_r²SCAN_GPa": {"C11": 117, "C12": 50, "C44": 60}, "band_gap_eV": {"r²SCAN": 0.96, "HSE06": 1.29, "PBEsol": 0.43}, "gap_under_pressure_meV_per_GPa": {"r²SCAN": 110.7, "HSE06": 118.0, "PBEsol": 106.9}}, "lowest_form": {"charge": 0, "net_spin_μB": 0, "structure_in_r²SCAN": {"point_group_within_0.04_Å": "1", "in_words": "One O lies between the sites, with 1 As at 1.75 Å and 1 Ga at 1.81 Å. The host's other largest moves are As by 0.48 Å and Ga by 0.41 Å.", "nearest_atoms_Å": ["O 0.00 0.00 0.00", "As 1.29 -1.10 0.45", "Ga -0.64 0.83 -1.48"]}, "Bader_charges_and_volumes_in_r²SCAN": "O -1.26 e and 15.6 Å³; the perfect host's As -0.77 e and 28.9 Å³; the perfect host's Ga +0.77 e and 16.7 Å³", "elastic_dipole_eV": {"r²SCAN": [5.7, 6.0, 6.3, -3.5, 3.4, -3.4], "HSE06": [5.8, 6.1, 6.4, -3.5, 3.5, -3.3], "PBEsol": [5.3, 5.3, 5.8, -3.1, 3.1, -2.8]}, "relaxation_volume_Å3": {"r²SCAN": 13.3, "HSE06": 13.5, "PBEsol": 12.7}}, "saddle": {"charge": 0, "net_spin_μB": 0, "structure_in_r²SCAN": {"point_group_within_0.04_Å": "mm2", "in_words": "One O lies between the sites, with 1 Ga at 1.79 Å and 1 As at 2.15 Å. The host's other largest moves are Ga by 0.44 Å.", "nearest_atoms_Å": ["O 0.00 0.00 0.00", "Ga 0.00 -1.79 0.00", "As 1.52 0.19 -1.52"]}, "Bader_charges_and_volumes_in_r²SCAN": "O -1.06 e and 14.1 Å³", "elastic_dipole_eV": {"r²SCAN": [5.2, 7.8, 5.2, 0.0, -2.2, 0.0], "HSE06": [5.1, 8.0, 5.1, 0.0, -1.9, 0.0], "PBEsol": [4.9, 7.5, 4.9, 0.0, -1.8, 0.0]}, "relaxation_volume_Å3": {"r²SCAN": 13.4, "HSE06": 13.5, "PBEsol": 13.2}}, "hop": {"largest_moves_between_its_ends": "O by (1.7, 0.0, -1.7) Å", "barrier_eV": {"r²SCAN": 1.62, "HSE06": 1.78, "PBEsol": 1.34}, "migration_dipole_eV": {"r²SCAN": [-0.8, 1.8, -0.8, 0.0, -2.2, 0.0], "HSE06": [-1.0, 1.9, -1.0, 0.0, -1.9, 0.0], "PBEsol": [-0.6, 2.0, -0.6, 0.0, -1.8, 0.0]}, "migration_volume_Å3": {"r²SCAN": 0.2, "HSE06": -0.1, "PBEsol": 0.6}, "slopes_of_the_barrier": {"meV_per_%_of_biaxial_strain": {"(0 0 1), (1 0 0)": {"r²SCAN": -17, "HSE06": -18, "PBEsol": -19}, "(0 1 0)": {"r²SCAN": 32, "HSE06": 37, "PBEsol": 30}}, "meV_per_%_of_strain_under_uniaxial_stress": {"[1 1 0], [1 -1 0], [0 1 1], [0 1 -1]": {"r²SCAN": -8, "HSE06": -9, "PBEsol": -9}, "[1 0 -1]": {"r²SCAN": -7, "HSE06": -1, "PBEsol": -3}, "[1 0 1]": {"r²SCAN": 38, "HSE06": 38, "PBEsol": 33}}}, "classical_rates_with_an_assumed_prefactor_of_1e13_per_s": {"at_400_°C": {"log10_of_hops_per_s": {"r²SCAN": 0.9, "HSE06": -0.3, "PBEsol": 3.0}, "factor_at_1_GPa_of_pressure": {"r²SCAN": 0.98, "HSE06": 1.0, "PBEsol": 0.94}, "range_of_the_methods_in_decades": 3.3}}}, "agreement_of_the_methods": "Each of the defect's volumes and slopes has 3 methods. Of the 7 that aren't close to zero, they differ on the sign of 1 (the migration volume), and their range is a median 11% of the largest size.", "series_in_r²SCAN": {"hydrostatic_pressure": {"volume_change_%": [-1.5, 0.0, 1.5], "pressure_GPa": [1.13, 0.0, -1.05], "lowest_form": {"change_in_formation_energy_meV": [91, 0, -89], "mean_distance_from_O_to_its_1_nearest_As_Å": [1.752, 1.752, 1.752]}, "saddle": {"change_in_formation_energy_meV": [92, 0, -90], "mean_distance_from_O_to_its_1_nearest_Ga_Å": [1.793, 1.795, 1.797]}, "barrier_eV": [1.617, 1.616, 1.615]}, "biaxial_strain_on_(0 0 1)_unless_another_is_named": {"strain_%": [-2.0, -1.0, 0.0, 1.0, 2.0], "stress_GPa": [-2.68, -1.29, 0.0, 1.2, 2.31], "volume_change_per_unit_strain": 1.15, "lowest_form": {"plane": ["(0 0 1)", "(0 0 1)", null, "(1 0 0)", "(1 0 0)"], "change_in_formation_energy_meV": [128, 64, 0, -77, -156], "mean_distance_from_O_to_its_1_nearest_As_Å": [1.752, 1.752, 1.752, 1.75, 1.75]}, "saddle": {"plane": ["(0 1 0)", "(0 1 0)", null, "(0 0 1)", "(0 0 1)"], "change_in_formation_energy_meV": [73, 37, 0, -88, -179], "mean_distance_from_O_to_its_1_nearest_Ga_Å": [1.796, 1.796, 1.795, 1.798, 1.8]}, "barrier_eV": [1.562, 1.589, 1.616, 1.605, 1.593]}, "uniaxial_stress_along_[1 1 0]_unless_another_is_named": {"strain_%": [-1.0, 0.0, 1.0], "stress_GPa": [-1.26, 0.0, 1.19], "volume_change_per_unit_strain": 0.56, "lowest_form": {"direction": ["[1 1 0]", null, "[0 1 -1]"], "change_in_formation_energy_meV": [-3, 0, -73], "mean_distance_from_O_to_its_1_nearest_As_Å": [1.753, 1.752, 1.75]}, "saddle": {"direction": ["[1 0 1]", null, "[1 1 0]"], "change_in_formation_energy_meV": [-4, 0, -44], "mean_distance_from_O_to_its_1_nearest_Ga_Å": [1.795, 1.795, 1.796]}, "barrier_eV": [1.615, 1.616, 1.645]}}, "run_times": ["r²SCAN relaxation and search for lower states of the perfect supercell, in the DFT code (256 atoms): 332 s on 32 vCPUs (AMD EPYC).", "r²SCAN relaxation and search for lower states, in the DFT code (257 atoms): 362 s on 32 vCPUs (AMD EPYC).", "r²SCAN relaxations and searches for lower states under strain of the perfect supercell, in the DFT code, 7 runs (256 atoms): 586 to 1,171 s each on 32 vCPUs (AMD EPYC).", "r²SCAN relaxations and searches for lower states under strain, in the DFT code (257 atoms): 3,269 s on 32 vCPUs (AMD EPYC).", "r²SCAN saddle search and search for lower states, in the DFT code (257 atoms): 1,936 s on 32 vCPUs (AMD EPYC).", "r²SCAN saddle searches and searches for lower states under strain, in the DFT code (257 atoms): 4,507 s on 32 vCPUs (AMD EPYC).", "HSE06 relaxation and search for lower states of the perfect supercell, in the DFT code (256 atoms): 126 s on one H200.", "HSE06 relaxation and search for lower states, in the DFT code (257 atoms): 126 s on one H200.", "HSE06 saddle search and search for lower states, in the DFT code (257 atoms): 137 s on one H200.", "PBEsol relaxation and search for lower states of the perfect supercell, in the DFT code (256 atoms): 241 s on 32 vCPUs (AMD EPYC).", "PBEsol relaxation and search for lower states, in the DFT code (257 atoms): 332 s on 32 vCPUs (AMD EPYC).", "PBEsol saddle search and search for lower states, in the DFT code (257 atoms): 357 s on 32 vCPUs (AMD EPYC)."]}